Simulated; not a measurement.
{"formula": "Li2GeF6", "space_group": "P321", "property": "lattice thermal conductivity", "of": {"temperature_K": 300}, "method": {"name": "the phonons' Boltzmann equation with three-phonon, four-phonon and isotope scattering, and wave-like tunnelling between branches, on forces from r²SCAN", "program": "The DFT code, phono3py 4.13 and FourPhonon 1.3, with our own scripts for the force constants", "known_error": "In our test of r²SCAN near 300 K on 7 crystals with such strongly damped phonons, it was typically a factor of 1.4 from the measured value, and mostly too low."}, "notes": ["The conductivity is a mean over directions, for the perfect lattice as it is at 0 K, whether or not that survives to this temperature.", "The force constants were fitted to the forces in 52 randomly displaced supercells, with Born charges found by perturbation theory with r²SCAN.", "The strongest bonds set the cubic forces' share, which says little of a loosely held atom.", "The carriers' medians are weighted by the heat that each mode carries, and that of the free path needn't be the product of the other two. These medians follow whichever modes still carry the heat, so more scattering can raise them.", "Branches are counted from the lowest at each wavevector.", "The phonons' mesh has 225 wavevectors, and a listed mode's share of the heat is that of all its equivalent wavevectors together. The modes nearest Γ also stand for the longer waves that the mesh misses, so their shares, and those of the lowest frequencies, depend on the mesh.", "Tunnelling between branches is in the conductivity, and is left out of the shares of the heat and of the medians.", "An element's sites are numbered in the order in which the structure lists them.", "Wavevectors q are in the reciprocal axes of the conventional cell.", "The remaining notes are on the crystal's structure and ground state.", "The gap of a halide in r²SCAN is typically 25 to 35% too narrow, by our tests."], "caution": "Some of these results are doubtful; see the notes after them.", "structure": {"cell": {"a": 8.371, "c": 4.566}, "sites": [["Li", "3e", 0.3664, 0, 0], ["Li", "3f", 0.7012, 0, 0.5], ["Ge", "1a", 0, 0, 0], ["Ge", "2d", "1/3", "2/3", 0.4908], ["F", "6g", 0.0968, 0.2053, 0.2216], ["F", "6g", 0.1288, 0.5788, 0.2676], ["F", "6g", 0.2235, 0.4611, 0.7132]], "relaxed_in": "r²SCAN", "starting_structure": "a measured one from the Crystallography Open Database"}, "values": {"conductivity_W_per_m_K": 2.3, "conductivity_by_axis_W_per_m_K": {"a": 2.3, "b": 2.3, "c": 2.2}, "isotopically_pure_conductivity_W_per_m_K": 2.3, "conductivity_in_100_nm_grains_W_per_m_K": 2.0, "conductivity_by_axis_within_one_100_nm_grain_W_per_m_K": {"a": 2.0, "b": 2.0, "c": 2.0}, "frequency_below_which_heat_is_carried_in_100_nm_grains_cm-1": {"50%": 61, "90%": 120}, "percent_of_heat_by_the_lowest_three_branches_in_100_nm_grains": 70, "lattice_thermal_diffusivity_mm2_per_s": 0.7, "isochoric_heat_capacity_MJ_per_m3_K": 3.21, "heat_carriers": {"median_free_path_nm": 14, "median_speed_km_per_s": 2.6, "median_lifetime_ps": 4.5, "percent_of_heat_capacity_that_carries_half_the_heat": 0.88}, "frequency_below_which_heat_is_carried_cm-1": {"50%": 57, "90%": 111}, "percent_of_heat_by_frequency_cm-1": {"0 to 50": 38, "50 to 75": 28, "75 to 100": 20, "100 to 125": 6, "125 to 150": 1, "150 to 175": 1, "175 to 200": 0, "200 to 225": 1, "225 to 250": 1, "over 250": 5}, "percent_of_heat_by_branch": {"1": 22, "2": 29, "3": 23, "4": 4, "5": 3, "6": 6, "7 to 81": 13}, "modes_that_carry_the_most_heat": [{"branch": 3, "at": "q = (1/5, 0, 0)", "equivalent_wavevectors": 6, "frequency_cm-1": 48, "speed_km_per_s": 5.0, "lifetime_ps": 7.1, "percent_of_heat": 7.8}, {"branch": 2, "at": "q = (1/5, 0, 0)", "equivalent_wavevectors": 6, "frequency_cm-1": 27, "speed_km_per_s": 2.9, "lifetime_ps": 12, "percent_of_heat": 4.5}, {"branch": 3, "at": "q = (0, 0, 1/9)", "equivalent_wavevectors": 2, "frequency_cm-1": 36, "speed_km_per_s": 4.3, "lifetime_ps": 14, "percent_of_heat": 3.8}, {"branch": 1, "at": "q = (0, 1/5, 1/9)", "equivalent_wavevectors": 6, "frequency_cm-1": 34, "speed_km_per_s": 2.8, "lifetime_ps": 12, "percent_of_heat": 3.8}, {"branch": 2, "at": "q = (0, 1/5, 1/9)", "equivalent_wavevectors": 6, "frequency_cm-1": 35, "speed_km_per_s": 2.7, "lifetime_ps": 13, "percent_of_heat": 3.7}, {"branch": 3, "at": "q = (1/5, 0, 1/9)", "equivalent_wavevectors": 6, "frequency_cm-1": 57, "speed_km_per_s": 4.4, "lifetime_ps": 4.6, "percent_of_heat": 3.3}, {"branch": 3, "at": "q = (0, 1/5, 1/9)", "equivalent_wavevectors": 6, "frequency_cm-1": 57, "speed_km_per_s": 4.4, "lifetime_ps": 4.0, "percent_of_heat": 2.8}, {"branch": 1, "at": "q = (1/5, 1/5, 1/9)", "equivalent_wavevectors": 12, "frequency_cm-1": 49, "speed_km_per_s": 2.6, "lifetime_ps": 5.9, "percent_of_heat": 2.5}], "heat_capacity_weighted_anharmonic_linewidth_percent_of_frequency": 6.0, "that_linewidth_without_four_phonon_scattering_percent": 3.8, "cubic_forces_at_classical_thermal_displacements_percent_of_harmonic": 17, "four_phonon_percent_of_heat_carrying_phonons_scattering": 12, "tunnelling_percent_of_conductivity": 28}, "ground_state": {"method": "r²SCAN", "program": "dft", "energy_above_hull_meV_per_atom": 0, "magnetic_order": "none"}, "notes_on_the_results": {"notes": ["The conductivity would be 10% higher without four-phonon scattering, and unchanged in the relaxation-time approximation.", "Our own correction for the longest sound waves, which phono3py's mesh samples poorly, gives 11% of the conductivity.", "The grains' walls are taken to scatter every phonon. The conductivity in grains includes 0.62 W/(m K) of tunnelling, which was calculated again with the walls' scattering added to the modes' widths. The values by axis within one grain include tunnelling.", "Tunnelling isn't calculated again for the mean values without four-phonon scattering and with one isotope of each element, but is held at 0.62 W/(m K).", "By the fitted force constants, the lowest optical mode at Γ is 81 cm⁻¹, moving the atoms mostly along c, with 52% of its kinetic energy on F (35% on F1) and 45% on Ge (28% on Ge1 and 17% on Ge2); and the lowest mode of the waves that double the cell, at M, is 56 cm⁻¹, moving the atoms mostly along c, with 57% of its kinetic energy on F (39% on F1) and 37% on Ge (28% on Ge1). A mode can be low because its atoms are heavy, so these shares needn't show which atom is held most loosely.", "At 300 K its phonons are strongly damped. Heat then also shifts their frequencies, which is left out, and can change the value by a third or more.", "A separate calculation of its harmonic spectrum, by frozen waves, found no imaginary mode at its own wavevectors."]}, "run_times": {"this_property": ["Drawing of randomly displaced supercells: 3 s on 4 vCPUs (AMD EPYC).", "r²SCAN single point, 56 runs: from 6 s (81 atoms, 4 k-points) to 24 s (135 atoms, 6 k-points) on 16 vCPUs (AMD EPYC), summing to 9.9 min.", "r²SCAN DFPT permittivity and Born charges with their ground state (27 atoms, 36 k-points, further k-points of its own for the field's response): 4 s on one H100 GPU.", "phono3py and FourPhonon, phonon Boltzmann transport with three-phonon scattering and randomly sampled four-phonon processes, after a fit of force constants to given forces (27 atoms, 225 three-phonon q-points): 5.0 min on 16 vCPUs (AMD EPYC).", "Together these used 4.0 vCPU-hours and 4 s of an H100."]}}